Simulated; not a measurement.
{"formula": "PtIrO4", "space_group": "P2/m", "property": "band gap", "method": {"name": "HSE06, without phonons or spin–orbit coupling", "program": "dft", "known_error": "In our one test on a magnet of a 4d or 5d metal HSE06's gap was about 2 eV wider than the measured one, and in 44 magnetic insulators of 3d metals it missed by 0.7 eV on average."}, "notes": ["Whether the gap is direct is judged in the zone of the magnetic cell, which is twice as large as the crystal's primitive cell and folds its bands.", "HSE06 with spin–orbit coupling isn't set up here for magnets.", "Spin–orbit coupling, which is left out, may change this gap.", "An atomic sphere holds only a third to three quarters of a 4d or 5d ion's spin.", "The remaining notes are on the crystal's structure and ground state.", "Without a U, r²SCAN can turn an insulating oxide or halide with moments into a metal.", "The magnetic orders were compared without spin–orbit coupling, which is strong on Ir, and can change which is lowest.", "r²SCAN can give a metal moments that are too large, or that the real one lacks, and can choose the wrong order."], "caution": "Some of these results are doubtful; see the notes after them.", "structure": {"cell": {"a": 4.439, "b": 3.166, "c": 4.579, "beta": 90.16}, "sites": [["Pt", "1a", 0, 0, 0], ["Ir", "1h", 0.5, 0.5, 0.5], ["O", "2m", 0.2865, 0, 0.6658], ["O", "2n", 0.2254, 0.5, 0.1645]], "relaxed_in": "r²SCAN", "starting_structure": "a calculated one from the Open Quantum Materials Database"}, "values": {"band_gap_eV": 0.65, "gap_type": "indirect", "least_direct_gap_eV": 0.73, "band_gap_with_spin_orbit_eV": null, "sizes_of_the_largest_moments_within_atomic_spheres_μB": {"Ir": 0.45}}, "ground_state": {"method": "r²SCAN", "program": "dft", "energy_above_hull_meV_per_atom": 24, "band_gap_eV": 0.0, "band_gap_with_spin_orbit_eV": 0.0, "magnetic_order": "antiferromagnetic"}, "notes_on_the_results": {"notes": ["HSE06's state is the lower of two that were found with the d or f orbitals filled differently, by 5 meV per atom.", "HSE06 can hold up moments and open a false gap in a compound of a 4d or 5d metal that is really a metal, as many ruthenates and molybdates are.", "The structure was relaxed as a metal's, since r²SCAN leaves it no gap.", "The remaining notes are on the crystal's structure and ground state.", "Spin–orbit coupling takes the ground state's density of states at the Fermi level from 0.25 to 0.17 per eV per atom."]}, "run_times": {"this_property": ["HSE06 single point with band energies (12 atoms, 150 k-points, bands at 16 k-points, spin-polarised): 14 min on 16 vCPUs (AMD EPYC).", "PBEsol+U single point, 3 runs (12 atoms, 30 k-points, spin-polarised): 6 to 7 s each on 4 vCPUs (AMD EPYC), summing to 20 s.", "PBEsol+U search for the lowest filling of the orbitals (12 atoms, 30 k-points, spin-polarised, light settings): 66 s on 4 vCPUs (AMD EPYC).", "PBEsol+U single point, 3 runs (12 atoms, 30 k-points, spin-polarised): 8 to 10 s each on 4 vCPUs (AMD EPYC), summing to 27 s.", "HSE06 single point with band energies, 4 runs (12 atoms, 150 k-points, spin-polarised): from 97 s to 2.2 min (both of those: bands at 15 k-points) on 16 vCPUs (AMD EPYC), summing to 7.6 min.", "Together these used 5.9 vCPU-hours."]}}